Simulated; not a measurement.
{"material": "amorphous Co₈₇Zr₇B₆", "nominal_atomic_percent": {"B": 6.0, "Co": 87.0, "Zr": 7.0}, "how_its_cells_were_made": "The learned potential PET-OMat-S 1.0 cooled 4 melts of about 100 atoms (starting temperature 2500 to 2800 K) at 69 to 77 K/ps, with its pressure corrected to DFT's, to 45% of their starting temperature, and then to 300 K in a few ps. VASP, in r²SCAN at one k-point, with collinear spin from a ferromagnetic start, then relaxed each glass's atoms and volume at 0 K. So fast a quench leaves more disorder than a real glass has, and the composition may really crystallise or unmix.", "cell": "Number 4 of 4. One cell's values scatter about the glass's.", "atoms_in_the_cell": {"B": 6, "Co": 88, "Zr": 7}, "structure": {"method": "A learned potential's quench, relaxed in r²SCAN by VASP.", "cubic_cell_side_angstrom": 10.473, "positions_angstrom": {"B": [[2.77, 6.67, 7.35], [10.43, 8.87, 1.09], [2.92, 6.83, 2.69], [7.84, 7.47, 5.96], [4.98, 1.96, 5.11], [5.29, 9.24, 5.31]], "Co": [[3.65, 9.19, 2.09], [6.68, 8.12, 9.22], [10.0, 3.12, 2.87], [7.86, 1.65, 10.38], [1.23, 6.38, 3.9], [5.21, 4.05, 1.93], [2.87, 3.15, 1.46], [1.36, 3.99, 3.95], [4.53, 6.72, 9.0], [2.22, 0.08, 8.12], [4.52, 0.25, 4.04], [3.28, 4.91, 3.12], [8.86, 5.49, 7.36], [2.48, 8.27, 8.62], [1.37, 1.7, 3.87], [9.55, 3.35, 0.55], [9.53, 2.02, 4.91], [9.71, 7.16, 1.81], [0.73, 1.89, 1.12], [1.42, 3.67, 10.01], [10.0, 10.39, 4.42], [8.27, 10.0, 8.7], [3.32, 6.24, 5.06], [7.0, 5.57, 2.85], [8.37, 5.4, 0.89], [7.78, 5.5, 5.3], [2.72, 0.78, 1.94], [4.22, 1.2, 8.42], [5.28, 8.5, 0.5], [4.81, 2.86, 6.94], [0.5, 6.86, 7.9], [3.51, 9.77, 6.24], [3.81, 8.29, 4.19], [9.34, 5.4, 3.33], [8.66, 7.66, 7.97], [8.51, 0.76, 6.73], [8.82, 3.16, 6.81], [2.21, 5.64, 9.03], [10.02, 4.49, 5.33], [6.05, 7.38, 4.83], [3.75, 2.52, 3.48], [0.92, 2.79, 6.12], [3.09, 7.58, 0.36], [3.51, 5.41, 0.75], [3.1, 3.7, 5.47], [7.29, 9.83, 0.66], [4.91, 6.72, 2.54], [6.9, 2.46, 5.84], [0.11, 9.27, 8.47], [9.84, 6.79, 5.58], [0.77, 0.45, 6.32], [9.57, 0.03, 0.25], [6.39, 6.53, 7.18], [7.43, 5.92, 9.27], [8.0, 3.52, 4.11], [6.11, 0.09, 9.28], [4.04, 5.12, 7.21], [5.97, 8.89, 2.86], [2.12, 10.0, 4.04], [7.3, 7.51, 1.47], [4.4, 7.63, 6.6], [8.62, 3.76, 9.0], [0.48, 10.41, 2.33], [9.24, 9.08, 6.23], [1.56, 8.18, 2.18], [0.8, 7.59, 10.21], [7.55, 3.33, 1.9], [10.36, 8.28, 3.77], [6.64, 4.28, 7.58], [2.49, 3.09, 7.81], [4.64, 9.18, 8.31], [6.88, 2.03, 8.27], [6.75, 3.79, 10.3], [8.74, 9.36, 2.35], [0.3, 4.26, 7.97], [8.16, 7.56, 3.85], [1.56, 5.32, 6.33], [6.11, 2.31, 3.46], [5.83, 5.96, 0.48], [6.73, 8.95, 6.86], [8.7, 1.27, 2.23], [2.98, 1.44, 5.82], [5.59, 0.51, 6.54], [9.95, 5.73, 9.7], [2.6, 1.65, 10.04], [3.73, 10.09, 10.26], [1.46, 9.94, 0.08], [8.93, 8.13, 10.24]], "Zr": [[1.03, 5.31, 1.5], [1.46, 8.29, 5.98], [4.42, 3.76, 9.5], [5.39, 1.18, 1.3], [7.29, 0.07, 4.4], [10.35, 1.59, 8.72], [5.41, 4.63, 4.81]]}}, "density": {"method": "The volume that VASP's r²SCAN gave after the learned potential's quench.", "known_error": "Against 31 measured amorphous metals it was 3% high on average, and its root-mean-square error in a change was 9%.", "g_per_cm3": 8.51}}